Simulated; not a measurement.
{"formula": "AlVO4", "space_group": "I-4", "property": "dielectric response", "method": {"name": "r²SCAN perturbation theory, at 0 K", "program": "dft", "known_error": "In our tests against measurements, in r²SCAN, electronic permittivities under 5, in transition metals' compounds, were typically 10% off (4 crystals), and static ones under 20 were 4% off (85, mostly measured at room temperature)."}, "notes": ["The indices and the reflectance, at normal incidence, hold well below the gap and above the vibrations, and the polarisability is by Clausius and Mossotti's relation. A single permittivity is a mean over directions, and the single index and the reflectance follow from the mean electronic permittivity. The principal indices are listed lowest first, and the birefringence is their spread.", "Tensors have x along a and y in the plane of a and b, and a Born tensor is that of the atom at its site's listed position, with a row for each direction of the field.", "The listed frequencies are harmonic, at Γ and transverse, with each degenerate set given once. Stability away from Γ wasn't calculated.", "The static permittivity is for a cell that keeps its shape, so it leaves out any part from a piezoelectric strain.", "The remaining notes are on the crystal's structure and ground state.", "In our tests on thirteen oxides of pentavalent V, the gap in r²SCAN was from 13% narrower than the measured one to 30% wider, and more often wider."], "caution": "The crystal's structure or ground state is in some doubt; see the notes after the results.", "structure": {"cell": {"a": 5.547, "c": 7.937}, "sites": [["Al", "2a", 0, 0, 0], ["V", "2c", 0, 0.5, 0.25], ["O", "8g", 0.0438, 0.2536, 0.1267]], "relaxed_in": "r²SCAN", "starting_structure": "a calculated one from the Open Quantum Materials Database"}, "values": {"static_permittivity": 4.45, "electronic_permittivity": 2.47, "ionic_permittivity": 1.98, "refractive_index": 1.57, "principal_refractive_indices": [1.572, 1.572, 1.574], "birefringence": 0.002, "reflectance_below_the_gap": 0.05, "electronic_polarisability_Å3_per_formula_unit": 9.6, "static_permittivity_tensor": [[4.49, 0, 0], [0, 4.49, 0], [0, 0, 4.37]], "electronic_permittivity_tensor": [[2.47, 0, 0], [0, 2.47, 0], [0, 0, 2.48]], "born_charges_e": [{"site": "Al", "mean": 3.76, "tensor": [[3.74, -0.41, 0], [0.41, 3.74, 0], [0, 0, 3.81]]}, {"site": "V", "mean": 3.75, "tensor": [[3.75, 0.27, 0], [-0.27, 3.75, 0], [0, 0, 3.76]]}, {"site": "O", "mean": -1.88, "tensor": [[-0.8, 0.17, 0.12], [0.1, -2.94, -1.55], [0.11, -1.54, -1.89]]}], "infrared_active_frequencies_cm-1": [44, 320, 358, 361, 569, 572, 906, 908], "permittivity_that_each_adds": [0.15, 0.05, 0.43, 0.21, 0.07, 0.15, 0.62, 0.31], "other_optical_frequencies_cm-1": [140, 318, 1043], "highest_polar_longitudinal_frequency_cm-1": 1075}, "ground_state": {"method": "r²SCAN", "program": "dft", "energy_above_hull_meV_per_atom": 40, "magnetic_order": "none"}, "notes_on_the_results": {"notes": ["Of the 1.98 that the ions add to the mean permittivity, 0.62 comes from the vibration at 906 cm⁻¹ (kinetic energy 78% O and 19% V), 0.43 from that at 358 cm⁻¹ (68% O, 17% Al and 14% V) and 0.31 from that at 908 cm⁻¹ (78% O and 19% V). The lowest vibration that adds 0.1 or more is at 44 cm⁻¹ (99% O), and adds 0.15. The polar vibrations' mean frequency, weighted by what each adds and taken over inverse squares, is 153 cm⁻¹.", "The lowest optical vibration's kinetic energy is 99% O, and the highest one's 100% O.", "The remaining notes are on the crystal's structure and ground state.", "The crystal's relaxation moved far from the starting structure.", "The crystal lies 40 meV per atom above another structure of this formula, one from the Materials Project in space group P-1."]}, "run_times": {"this_property": ["r²SCAN DFPT Γ-point phonons, permittivity and Born charges with their ground state (6 atoms, 4×4×4 k-mesh, further k-points of its own for the field's response): 20 s on 4 vCPUs (AMD EPYC)."]}}